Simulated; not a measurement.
{"formula": "Ti4Co3Cu", "space_group": "Pmmm", "property": "optical response and colour of a metal", "method": {"name": "r²SCAN", "program": "dft", "known_error": "In our tests on 21 metals, its reflectance near 633 nm missed the measured one by 4 percentage points in the median, but by 19 to 28 in copper, TiN and AuAl₂, and in an earlier test by 38 in VN."}, "notes": ["The spectrum is that of independent particles, without local fields or spin–orbit coupling. The free electrons' damping isn't calculated, but taken as 0.1 eV. The transitions between bands are smeared by 0.1 eV, and their lifetimes, which would smooth peaks and dips, are left out.", "A reflectance is a flat surface's at normal incidence, and the colour is that of its mirror reflection in daylight. They and ε are means over polarisations. The film is free-standing and has that mean ε, and the sunlight is AM1.5G. The sphere is far smaller than the wavelength, and a value for a range is a mean over photon energy.", "These are the figures of the magnetic order that is given, and can change much with that order. The plasma energy and colour can be far off if the moments are false.", "The lowest plasmon is taken as the first energy at which ε₁ rises through zero with an ε₂ under 2, or under 5 if that zero is sharp. The strongest peak of energy loss can lie far higher. Over 8 eV ε₁ often grazes zero, so the plasmon can be many eV wide, and another zero could have counted. Its energy hasn't been tested against measurement.", "The remaining notes are on the crystal's structure and ground state.", "r²SCAN puts the magnetic metals Cr, Fe and Co too low in energy beside many of their compounds, so one that has been made can seem unstable, most of all where that element is among its competing phases.", "r²SCAN can give a metal moments that are too large, or that the real one lacks, and can choose the wrong order."], "values": {"unscreened_plasma_energy_of_free_electrons_eV": 4.05, "least_unscreened_plasma_energy_over_polarisations_eV": 3.87, "polarisation_of_plasmon_and_onset": "none, as they are those of the mean ε", "lowest_plasmon_eV": 15.59, "interband_onset_eV": null, "reflectance_percent": {"450 nm": 52, "550 nm": 46, "633 nm": 45, "650 nm": 45}, "permittivity_at_633_nm": {"ε1": 8.8, "ε2": 16}, "interband_ε2": {"0.5 eV": 49, "0.75 eV": 38, "1 eV": 19, "1.25 eV": 15, "1.5 eV": 15, "2 eV": 16, "3 eV": 24, "5 eV": 8.9}, "colour_CIELAB": {"L*": 74, "a*": 1, "b*": -6, "C*": 6}, "sunlight_absorbed_by_an_opaque_piece_percent": 48, "daylight_through_a_10_nm_film_percent": 25, "width_of_hyperbolic_range_eV": 0.0, "absorption_of_a_small_sphere_in_water_um2_per_um3": {"400 to 700 nm": 9.3, "700 to 1350 nm": 6.9}, "mean_interband_ε2_from_800_to_2500_nm": 25}, "structure": {"cell": {"a": 3.006, "b": 4.267, "c": 8.497}, "sites": [["Ti", "1a", 0, 0, 0], ["Ti", "1c", 0, 0, 0.5], ["Ti", "2r", 0, 0.5, 0.2459], ["Co", "1f", 0.5, 0.5, 0], ["Co", "2s", 0.5, 0, 0.2494], ["Cu", "1h", 0.5, 0.5, 0.5]], "relaxed_in": "r²SCAN", "starting_structure": "a calculated one from the Alexandria database"}, "ground_state": {"method": "r²SCAN", "program": "dft", "energy_above_hull_meV_per_atom": 32, "magnetic_order": "ferrimagnetic"}, "notes_on_the_results": {"notes": ["The free electrons' plasma energy is 4.05 eV (4.3 along a, 4.0 along b and 3.9 along c). The mean ε₁ first rises through zero at 1.21 eV, but with an ε₂ of 16 that is too damped to count as a plasmon. The lowest zero that is sharp, or has little loss, is the plasmon at 15.59 eV.", "Up to 8 eV, the mean ε₂ of the transitions between bands has local peaks of 24 at 2.9 eV and 4.5 at 7.0 eV. It is already over 1 at 0.3 eV, the lowest energy that is looked at, so no onset is given. A clear window, in which it stays under 1 just above the plasmon, is looked for only where the plasmon lies under 5 eV.", "The absorption of a small sphere of it in water has no strong, clear peak between 0.5 and 5 eV, but rises to 60 μm² per μm³ by 5 eV. The sphere's plasmon needs ε₁ near −3.5 and a small ε₂.", "From 3.24 eV to 3.33 eV, ε₁ is negative for one polarisation and positive for another. But to count as hyperbolic it has to be larger in size than ε₂ in both, and no such range is 0.05 eV wide. Within that stretch it comes nearest at 3.29 eV, where ε is −0.50 + 21i along a, −0.15 + 21i along b and 0.63 + 22i along c."]}, "run_times": {"this_property": ["r²SCAN single point with independent-particle optics (8 atoms, 768 k-points, 384-point k-mesh for the optics, 134 bands, k·p interpolation between the k-points, spin-polarised): 75 s on 16 vCPUs (AMD EPYC)."]}}